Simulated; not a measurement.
{"formula": "RbSi", "space_group": "I4_1/acd", "property": "effective masses", "method": {"name": "r²SCAN without spin–orbit coupling or phonons, as the bare bands' conductivity masses, averaged over each edge's carriers at 300 K", "program": "The DFT code and BoltzTraP2 26.3.1", "known_error": "In our tests against HSE06 with spin–orbit coupling, r²SCAN's mean masses were 8% off for the electrons of 12 semiconductors and 13% off for the holes of nine, which were mostly too light."}, "notes": ["A carrier's mass is the harmonic mean over directions.", "The distance to the next band is the least at one k-point, among the states within 0.1 eV of the edge.", "A density-of-states mass gives the effective density of states at 300 K, and can lie under the conductivity mass where a band isn't parabolic.", "Coordinates of k are in the reciprocal axes of the conventional cell.", "The remaining notes are on the crystal's structure and ground state.", "A real form can lie above another if it is made at high pressure or temperature. DFT can also misrank two forms, as r²SCAN puts rutile above anatase, and hcp Co above bcc.", "The gap in r²SCAN is typically 20 to 30% too narrow, by our tests."], "caution": "The crystal's structure or ground state is in some doubt; see the notes after the results.", "values": {"electron_mass_mₑ": 0.43, "electron_masses_by_direction_mₑ": {"in the ab plane": 0.42, "along c": 0.47}, "electron_density_of_states_mass_mₑ": 1.0, "effective_density_of_conduction_states_at_300_K_per_cm3": 2.6e+19, "conduction_bottom_at": "zone-boundary point k = (0.5, 0.5, 0)", "distance_to_the_next_conduction_band_eV": 0.0, "hole_mass_mₑ": 1.6, "hole_masses_by_direction_mₑ": {"in the ab plane": 1.5, "along c": 1.9}, "hole_density_of_states_mass_mₑ": 1.3, "effective_density_of_valence_states_at_300_K_per_cm3": 3.9e+19, "valence_top_at": "Γ", "distance_to_the_next_valence_band_eV": 0.08}, "structure": {"origin_choice": 2, "cell": {"a": 10.97, "c": 17.865}, "sites": [["Rb", "16e", 0.1436, 0, 0.25], ["Rb", "16f", 0.1208, 0.3708, 0.125], ["Si", "32g", 0.0592, 0.1566, 0.4225]], "relaxed_in": "r²SCAN", "starting_structure": "a calculated one from the Materials Project"}, "ground_state": {"method": "r²SCAN", "program": "dft", "energy_above_hull_meV_per_atom": 13, "magnetic_order": "none"}, "notes_on_the_results": {"notes": ["Two bands meet at the conduction bottom, to within 5 meV.", "The remaining notes are on the crystal's structure and ground state.", "The crystal lies 13 meV per atom above another structure of this formula, a measured one (COD 8102922) in space group P-43n."]}, "run_times": {"this_property": ["r²SCAN single point with band energies, 6 runs (32 atoms, 16 k-points): from 18 s (bands at 12 k-points) to 2.0 min (bands at 320 k-points) on 16 vCPUs (AMD EPYC), summing to 6.3 min.", "r²SCAN single point with band energies (32 atoms, 16 k-points, bands at 1 k-point): 17 s on 4 vCPUs (AMD EPYC).", "BoltzTraP2, band interpolation and Boltzmann transport (32 atoms, 12 bands, 308 irreducible k-points): 9 s on 4 vCPUs (AMD EPYC).", "Together these used 1.7 vCPU-hours."]}}